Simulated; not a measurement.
{"film": "amorphous In–Zn oxide (In:Zn = 1:3)", "defect": "an oxygen vacancy", "method": "Plane-wave PAW DFT in VASP 6.6.1, with the potentials In_d, Ga_d_GW, Zn, O and H, at 450 eV, in a periodic amorphous cell of about 72 metal atoms, made self-consistent at the one k-point (¼, ¼, ¼). Each run begins with a rough one in PBEsol, which in a charged cell gives a BRMIX warning, as it starts from neutral atoms. Every run is a single point at a structure that r²SCAN relaxed in our DFT code, in a cell that a learned potential had quenched. A defect's structure is a minimum from a search about one site. It needn't be the lowest there, nor its charge the stable one. The cell has one defect for about 100 O, and a uniform background cancels any charge. Its O are matched to the perfect film's by the least movement, which also names any vacant site, and a distance from the defect is from the nearest of that site and its H. r²SCAN and LAK are meta-GGAs, and HSE06 is a screened hybrid. A quadrupole coupling, as NMR sees it, is C_Q = eQV_zz/h, where V_zz is the largest principal value in size of the electric field gradient at the nucleus, with the atoms at rest and no spin. η is that tensor's asymmetry, from 0 to 1, and near 1 the sign of C_Q means little. Q is 2.85783 for ²H, −25.58 for ¹⁷O, 772 for ¹¹⁵In, 107 for ⁷¹Ga and 122 for ⁶⁷Zn, in mb (Pyykkö, Mol. Phys. 116, 1328, 2018), the last good to 8%. The cores are frozen, so their polarisation is left out. The atoms described are any H, any hydroxyl's O, the nearest metal to any H on metal and, where electrons are trapped, the nearby metal or pair of metals whose spheres gain most s electrons in r²SCAN. Beside an H, those must also match the metals that hold the electrons in our DFT code. If that leaves no O or no metal, the most changed one is added, which is that within 4 Å whose 1s level the defect moves most, up or down. In, Ga and Zn count as bonded to O within 2.65, 2.35 and 2.5 Å, and to H within 2.45, 2.2 and 2.25, and H to O within 1.3.", "film's_making": "The film is modelled by 7 cubic, periodic and stoichiometric cells of 153 atoms, with no surface and no hydrogen of their own. A learned potential cooled each from a melt, at 30 K/ps from 1,900 to 700 K, at no pressure. Most compositions were cooled more slowly, but those like this one then tend to crystallise. 3 more of this film's cells were dropped for beginning to crystallise. r²SCAN relaxed the cells to zero pressure, though a cube keeps a shear stress of about 1 GPa, and aged them: it put a vacancy (neutral, and +2) or a proton at each O, or a hydride beside each metal atom, relaxed, undid that and relaxed again, and kept any form that was over 0.04 eV lower with no O–O or metal–metal bond. A wider search can still find lower ones. A sputtered or ALD film isn't made so, and its structure may differ.", "known_errors": "Against PySCF's r²SCAN with all electrons in 11 small molecules, the gradients at In, Ga and Zn were on average 10 to 12% too small with the usual potentials, and 2 to 4% with semicore ones, which free the next s and p shells. With either they were about 4% too small at O, and 3% too large at H. In four cells of amorphous InGaZnO₄, semicore potentials raised In's by 10%, Ga's by 9% and Zn's by 4%. No value here is corrected for that. In five defects' cells with the usual potentials, a cutoff of 600 eV or four k-points moved an element's in r²SCAN by under 1% on average. No larger cell was tried, and no second code has repeated a film.", "lab_check": "Against seven measured couplings of Zn, Ga and O in crystalline oxides and hydroxides, r²SCAN's median miss was 20%, which misses our bar of 15%, LAK's 20% and HSE06's 18%. r²SCAN's were 20 to 26% too small at three Ga, 43% at the one Zn, and up to 17% too large at three O. With semicore potentials, which we tried afterwards, its median miss was 18%. We found none at In or H, or in a film.", "series": "Quadrupole couplings: oxygen vacancies in amorphous In–Zn oxide (In:Zn = 1:3)", "cell": {"name": "cell 4, site 144", "atoms_with_no_defect": "In18 Zn54 O81", "side_Å": 12.36, "film's_density_g/cm³": 6.03}, "charge": "0", "metals_about_the_vacant_site_in_the_perfect_film": "Zn4", "atoms_within_4_Å_of_the_defect_or_described_below,_by_their_numbers_in_this_cell,_xyz_in_Å": "the vacant site: 0.00 0.00 0.00; Zn 32: -1.05 -0.96 -0.60; Zn 60: 0.65 -1.32 1.21; Zn 28: -0.60 0.75 1.96; Zn 25: 1.26 0.78 -1.74; O 82: 2.07 -0.10 1.91; O 108: 2.15 1.83 -0.41; O 92: -0.44 -2.59 -1.42; O 116: -1.91 -0.17 -2.40; Zn 43: 1.46 -2.49 -1.51; O 88: -2.91 -1.53 -0.29; O 99: 2.02 -0.84 -2.48; O 138: -2.56 1.04 1.88; O 149: 1.76 -2.82 0.52; O 126: 0.31 2.45 2.29; O 150: 0.13 1.83 -2.92; O 119: -2.18 2.74 -0.61; Zn 58: -3.58 0.10 0.50; In 9: 2.40 2.03 1.84; O 109: -0.23 -2.74 2.43; Zn 59: -2.83 1.44 -1.89", "about_this_form": ["In r²SCAN this form's highest filled level lies 0.3 to 0.7 eV under the conduction edge. ", "The film doesn't go back once this defect is undone, so its changes include a lasting rearrangement."], "nuclei": [{"nucleus": "¹⁷O of atom 119", "is": "the most changed O within 4 Å", "neighbours_(and_how_many_O_each_metal_has)": "Zn at 1.94 Å (4 O), Zn at 1.98 Å (4 O), Zn at 1.99 Å (5 O), Zn at 2.15 Å (4 O)", "from_the_defect_Å": 3.55, "in_the_perfect_film": "Zn at 1.95 Å (4 O), Zn at 2.00 Å (4 O), Zn at 2.03 Å (4 O), Zn at 2.10 Å (4 O)", "moved_from_there_Å": 0.33, "in_the_perfect_film_in_r²SCAN": {"C_Q_MHz": 1.49, "η": 0.82}, "C_Q_MHz": {"r²SCAN": -2.87, "LAK": -2.73, "HSE06": -2.99}, "η": {"r²SCAN": 0.86, "LAK": 0.85, "HSE06": 0.87}}, {"nucleus": "⁶⁷Zn of atom 60", "is": "a metal with a share of the trapped electrons", "neighbours": "O at 1.98, 1.99 and 2.06 Å; nearest metal Zn at 2.51 Å", "from_the_defect_Å": 1.91, "in_the_perfect_film": "O at 1.94, 1.99, 2.01 and 2.02 Å; nearest metal Zn at 2.98 Å", "moved_from_there_Å": 0.2, "s_electrons_gained_in_r²SCAN": 0.08, "in_the_perfect_film_in_r²SCAN": {"C_Q_MHz": 16.2, "η": 0.89}, "C_Q_MHz": {"r²SCAN": 17.4, "LAK": 18.0, "HSE06": 18.2}, "η": {"r²SCAN": 0.31, "LAK": 0.32, "HSE06": 0.36}}], "other_atoms_within_4_Å": {"columns": "the atom (and its neighbours), its distance from the defect in Å, C_Q in MHz in the perfect film in r²SCAN, the same here in r²SCAN, LAK and HSE06, and η here in r²SCAN", "rows": ["Zn 32 (3 O, was 4 O) 1.54 23.7 17.5 18.3 18.8 0.15", "Zn 28 (3 O, was 4 O) 2.19 16.1 -15.0 -15.0 -15.2 0.81", "Zn 25 (3 O, was 4 O) 2.29 12.0 45.7 46.6 46.2 0.10", "O 82 (In2Zn) 2.82 3.58 3.85 3.47 4.11 0.54", "O 108 (In2Zn2) 2.85 -1.59 -2.41 -2.27 -2.50 0.35", "O 92 (Zn3) 2.98 2.16 -3.73 -3.49 -3.85 0.62", "O 116 (InZn3) 3.07 -1.83 -0.90 -0.83 -1.02 0.26", "Zn 43 (4 O) 3.26 -12.5 13.1 13.2 13.4 0.34", "O 88 (InZn3) 3.30 -1.41 -2.27 -2.18 -2.29 0.53", "O 99 (InZn3) 3.31 2.42 2.70 2.56 2.82 0.20", "O 138 (Zn4) 3.34 2.69 1.02 0.98 -1.03 0.87", "O 149 (In2Zn2) 3.36 2.13 2.44 2.29 2.62 0.65", "O 126 (In2Zn2) 3.37 -2.25 -0.83 -0.78 -0.80 0.87", "O 150 (Zn4) 3.45 2.29 2.03 1.90 2.10 0.88", "Zn 58 (4 O) 3.62 -17.9 -17.7 -18.1 -18.5 0.89", "In 9 (6 O) 3.64 -147 -127 -126 -134 0.37", "O 109 (In2Zn2) 3.66 3.39 3.17 2.97 3.43 0.92", "Zn 59 (4 O) 3.70 22.4 22.3 22.6 22.8 0.96"]}, "run_times": ["r²SCAN ground state, with core levels and field gradients, in VASP, 2 runs (152 to 153 atoms): 417 to 448 s each on 16 vCPUs (AMD EPYC).", "LAK ground state, with core levels and field gradients, in VASP (152 atoms): 452 s on 16 vCPUs (Intel Xeon).", "HSE06 ground state, with core levels and field gradients, in VASP (152 atoms): 2,270 s on 16 vCPUs (AMD EPYC)."]}